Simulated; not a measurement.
{"formula": "Eu3Fe5O12", "space_group": "Ia-3d", "property": "relaxed structure and ground state", "method": {"name": "LDA", "program": "dft", "in_general": "The crystal is relaxed with density functional theory in a plane-wave PAW code, using LDA, the local density approximation, with spin. DFT starts from a learned potential's guess (PET-MAD or PET-OMat) where that lies near the starting structure, and from the starting structure too where the guess goes far. A few collinear magnetic orders are tried wherever a moment survives, and the relaxation keeps the starting symmetry unless such an order lowers it. All this is at 0 K, for perfectly ordered crystals, without zero-point energy, spin–orbit coupling, a Hubbard U or long-range dispersion forces.", "caveats": ["The ground state's runs didn't search the filling of the open d or f shell, so a state of lower energy, perhaps with a gap, may have been missed.", "Its PAW files were made for PBE, and in tests two programs' LDA formation energies typically differed by 0.01 eV per atom, and by 0.02 in oxides."]}, "caution": "Some of these results are doubtful; see the notes after them.", "values": {"volume_Å3_per_atom": 11.13, "density_g_per_cm3": 6.91, "formation_energy_eV_per_atom": -2.204, "band_gap_eV": 0.0, "magnetic_order": "ferrimagnetic", "net_spin_moment_μB_per_formula_unit": 12.96, "largest_atomic_spin_moment_μB": 6.15}, "structure": {"cell": {"a": 12.122}, "sites": [["Eu", "24c", 0.125, 0, 0.25], ["Fe", "16a", 0, 0, 0], ["Fe", "24d", 0.375, 0, 0.25], ["O", "96h", 0.0314, 0.0523, 0.6446]], "relaxed_in": "LDA", "starting_structure": "a measured one from the Crystallography Open Database", "before_relaxation": {"space_group": "Ia-3d", "cell": {"a": 12.497}, "sites": [["Eu", "24c", 0.125, 0, 0.25], ["Fe", "16a", 0, 0, 0], ["Fe", "24d", 0.375, 0, 0.25], ["O", "96h", 0.0278, 0.0555, 0.6485]]}}, "measured": ["Measured at an unlisted temperature: a = 12.497 Å (Izvestiya Akademii Nauk SSSR, Neorganicheskie Materialy 9, 809, 1973; COD 1525933). The relaxed volume is 8.7% smaller. In the measured cell, the relaxed fractional coordinates put every atom within 0.08 Å of its measured place."], "notes_on_the_results": {"notes": ["Relaxed Eu₃Fe₅O₁₂: space group Ia-3d, 80 atoms in the primitive cell, 11.13 Å³ per atom, 6.91 g/cm³", "Neighbours: Eu has 8 O (4 at 2.37 and 4 at 2.44 Å). Fe1 has 6 O at 1.90 Å [FeO₆ octahedron, angles 87 to 93°]. Fe2 has 4 O at 1.82 Å [FeO₄ tetrahedron, angles 103 to 113°]. O has 2 Fe at 1.82 and 1.90 Å (131° apart) and 2 Eu at 2.37 and 2.44 Å. The shortest Eu–Fe distance is 3.03 Å, Fe–Fe 3.39 Å and Eu–Eu 3.71 Å.", "Formation energy: −2.204 eV per atom, from bcc Eu (space group Im-3m, antiferromagnetic in LDA), hcp Fe (space group P6_3/mmc; LDA puts this form 160 meV per atom lower than bcc Fe) and O₂ molecules.", "A moment of about 6 μB marks Eu as trivalent, or nearly so. The real trivalent ion has no moment in its ground state, since its orbital moment, which is left out here, cancels its spin. Functionals also tend to put its one empty majority-spin 4f level too low, which can make a gap far too narrow.", "Magnetism: ferrimagnetic, with a net moment of 12.96 μB per formula unit (μ₀M = 0.679 T). Fe spins are opposed in all of the Fe1–Fe2 pairs at 3.39 Å and in none of the Fe2–Fe2 pairs at 3.71 Å. The moments within atomic spheres, whose radii are about 0.4 of each atom's shortest bond and so grow with it, are Eu 6.15, Fe1 2.37, Fe2 −2.83, O −0.11 μB.", "This is the lowest state found from 92 collinear starts. On the structure relaxed from parallel spins, rougher runs with fewer k-points give the states these energies in meV per Eu or Fe atom, by the share of pairs that are opposed: this order (all of Fe1–Fe2 at 3.41 Å, none of Eu–Eu at 3.73 Å and all of Eu–Fe2 at 3.05 Å), −19.5; all of Fe1–Fe2 at 3.41 Å, half of Eu–Eu at 3.73 Å and half of Eu–Fe2 at 3.05 Å, −5.5; all of Fe1–Fe2 at 3.41 Å, half of Eu–Eu at 3.73 Å and 1/3 of Eu–Fe2 at 3.05 Å, −1.9; all of Fe1–Fe2 at 3.41 Å, none of Eu–Eu at 3.73 Å and none of Eu–Fe2 at 3.05 Å, 0; Eu opposed to Fe (none of Fe1–Fe2 at 3.41 Å, none of Eu–Eu at 3.73 Å and all of Eu–Fe2 at 3.05 Å), +87. With each relaxed and with the full k-points, this state lies 44 meV per Eu or Fe atom below the state that parallel spins led to. Some spins of a parallel start turned over by themselves, so there is no relaxed parallel state to compare with. The list leaves out further states, from −1.5 up.", "This order ends lower than in the list, after a relaxation that shifts atoms by up to 0.04 Å.", "Band gap (LDA): none, or under 0.05 eV, as the valence and conduction bands touch or nearly do. The density of states at the Fermi level, averaged over about 0.1 eV, is 1.04 per eV per atom. Its spin polarisation is 89%, in favour of the majority spin. But LDA puts europium's filled 4f states too high, which often closes a gap, and makes what is said of the two spins unreliable. The electrons here nearly fill whole bands, so the real crystal may well be a semiconductor."], "on_the_method": {"caveats": ["A moment of about 6 μB marks Eu as trivalent, or nearly so. The real trivalent ion has no moment in its ground state, since its orbital moment, which is left out here, cancels its spin. Functionals also tend to put its one empty majority-spin 4f level too low, which can make a gap far too narrow.", "The density of states at the Fermi level, averaged over about 0.1 eV, is 1.04 per eV per atom. Its spin polarisation is 89%, in favour of the majority spin. But LDA puts europium's filled 4f states too high, which often closes a gap, and makes what is said of the two spins unreliable."]}}, "run_times": {"this_calculation": ["The learned potential PET-OMat, first guess at the structure, which DFT may not use (80 atoms): 8 s on 4 vCPUs (AMD EPYC).", "LDA single point, 98 runs (spin-polarised): from 14 s (80 atoms, 3×3×3 k-mesh, light settings) to 7.2 min (160 atoms, 16 k-points, light settings) on 16 vCPUs, summing to 2.2 h.", "LDA relaxation (80 atoms, 4×4×4 k-mesh, spin-polarised, 7 steps): 14 min on 16 vCPUs (AMD EPYC).", "LDA single point, with its SCF unconverged, 3 runs (80 atoms, 3×3×3 k-mesh, spin-polarised, light settings): 4.4 to 11 min each on 16 vCPUs (AMD EPYC), summing to 24 min.", "LDA single point, 3 runs (80 atoms, 3×3×3 k-mesh, spin-polarised, light settings): 20 to 29 min each on 32 vCPUs (AMD EPYC), summing to 76 min.", "LDA relaxation, 7 runs (80 atoms, 4×4×4 k-mesh, spin-polarised): from 87 s (9 steps) to 20 min (7 steps) on 16 vCPUs, summing to 59 min.", "LDA relaxation (160 atoms, 3×3×3 k-mesh, spin-polarised, 9 steps): 26 min on 32 vCPUs (AMD EPYC).", "LDA single point with band energies, 2 runs (80 atoms, 5×5×5 k-mesh, bands at 32 k-points, spin-polarised): 98 s to 1.7 min each on 16 vCPUs (AMD EPYC).", "Together these used 117 vCPU-hours."]}}